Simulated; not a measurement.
{"formula": "Co4GaGe3", "space_group": "R3", "property": "relaxed structure and formation energy", "method": {"name": "r²SCAN", "program": "dft", "known_error": "On magnetic metals in our tests, it missed measured formation enthalpies by 0.08 eV per atom and volumes by 2% on average. Its competing phases and elements may have used one too. Put on one zero, their energies agreed within 0.13 meV per atom in nine of ten, but about one magnetic run in fifty ended in another state."}, "notes": ["A learned potential took the relaxation's first steps, and DFT finished it. No distortion of lower symmetry was looked for, except any that an order of spins or orbitals brings, so the crystal may be unstable against one.", "The hull is built from a list of measured and predicted phases of these elements, in the same method. Most of those were relaxed by a learned potential and then loosely by DFT, which in a few left the potential's cell as it was.", "In our tests the cohesive energies of 22 transition metals missed by 0.4 eV per atom on average, and a compound carries its elements' errors in proportion.", "The states at the Fermi level are averaged over about 0.1 eV.", "A label such as Co1 counts that element's sites, in the structure's order.", "The formation energy is relative to ferromagnetic fcc Co (lower in r²SCAN than its usual form), α-Ga and diamond Ge.", "Our list of phases has no other structure of this formula, so none was compared.", "The relaxed crystal is itself among the listed phases, one from the Materials Project.", "r²SCAN puts the magnetic metals Cr, Fe and Co too low in energy beside many of their compounds, so one that has been made can seem unstable, most of all where that element is among its competing phases. In our tests, the formation energies of CoSb, Co₂P, Zr₂Co, HfCo₂, FeGe, FeSi and Cr₃Si lay about 0.1 to 0.2 eV per atom above measured ones, but those of Pt's alloys with Cr or Fe (CrPt₃, FePt, FePt₃ and Fe₃Pt) lay about as far below.", "r²SCAN can give a metal moments that are too large, or that the real one lacks, and can choose the wrong order."], "structure": {"cell": {"a": 6.487, "c": 8.068}, "sites": [["Co", "3a", 0, 0, 0], ["Co", "9b", 0.0124, 0.2566, 0.4792], ["Ga", "3a", 0, 0, 0.7016], ["Ge", "9b", 0.1021, 0.713, 0.913]], "relaxed_in": "r²SCAN", "before_relaxation": {"source": "a calculated one from the Materials Project", "space_group": "R3", "cell": {"a": 6.488, "c": 8.054}, "sites": [["Co", "3a", 0, 0, 0], ["Co", "9b", 0.0134, 0.2573, 0.4787], ["Ga", "3a", 0, 0, 0.701], ["Ge", "9b", 0.1019, 0.7128, 0.9126]]}}, "values": {"formation_energy_eV_per_atom": -0.087, "energy_above_hull_meV_per_atom": 39, "cohesive_energy_eV_per_atom": 4.26, "band_gap_eV": 0.0, "states_at_fermi_level_per_eV_per_atom": 0.19, "unenhanced_sommerfeld_coefficient_mJ_per_K2_per_mol_of_atoms": 0.45, "density_g_per_cm3": 8.87, "volume_Å3_per_atom": 12.25, "magnetic_order": "ferromagnetic", "kind_of_order_is_decided_in_this_method": true, "net_moment_μB_per_formula_unit": 3.0, "dimensions_of_bonding": 3, "is_polar": true, "nearest_neighbours_Å": {"Co–Ge": 2.35, "Co–Ga": 2.41}, "neighbours": {"Co1": "6 Ge (3 at 2.37 and 3 at 2.60 Å), 1 Ga at 2.41 Å and 6 Co (3 at 2.79 and 3 at 2.86 Å)", "Co2": "5 Ge at 2.35 to 2.61 Å, 2 Ga at 2.42 and 2.58 Å and 6 Co at 2.79 to 2.86 Å", "Ga": "7 Co (1 at 2.41, 3 at 2.42 and 3 at 2.58 Å) and 6 Ge at 2.84 Å", "Ge": "7 Co at 2.35 to 2.61 Å and 2 Ga at 2.84 Å"}, "shortest_distances_of_other_pairs_Å": {"Ge–Ge": 2.87}, "lowest_mixture_of_other_formulas": [{"formula": "CoGe", "space_group": "Pnma", "share_of_atoms": 0.75, "formation_energy_eV_per_atom": -0.104, "structure_is_by_analogy": true}, {"formula": "CoGa", "space_group": "Pm-3m", "share_of_atoms": 0.25, "formation_energy_eV_per_atom": -0.189, "structure_is_from": "the Materials Project"}], "energy_above_that_mixture_meV_per_atom": 39}, "notes_on_the_results": {"notes": ["Its electrons could fill whole bands, but these overlap the next by at least 1.67 eV."]}, "run_times": {"relaxation_and_ground_state": ["r²SCAN single point, 3 runs (8 atoms): from 12 s (108 k-points, spin-polarised) to 26 s (432 k-points, spin-polarised, light settings) on 4 vCPUs (AMD EPYC), summing to 50 s.", "r²SCAN single point, 7 runs (spin-polarised): from 10 s (16 atoms, 6×6×6 k-mesh, light settings) to 79 s (16 atoms, 448 k-points) on 16 vCPUs (AMD EPYC), summing to 4.8 min.", "r²SCAN relaxation, 3 runs (spin-polarised): from 14 s (8 atoms, 432 k-points, 4 steps) to 66 s (16 atoms, 192 k-points, 5 steps) on 16 vCPUs (AMD EPYC), summing to 2.2 min.", "r²SCAN single point (8 atoms, 432 k-points, spin-polarised, light settings): 70 s on 4 vCPUs (AMD EPYC).", "r²SCAN single point, 4 runs (spin-polarised, light settings): from 2.4 min (16 atoms, 216 k-points) to 4.2 min (16 atoms, 6×6×6 k-mesh) on 16 vCPUs (AMD EPYC), summing to 14 min.", "r²SCAN single point with band energies, 2 runs (8 atoms, 896 k-points, spin-polarised): 24 s (bands at 82 k-points) and 31 s (bands at 342 k-points) on 16 vCPUs (AMD EPYC).", "Together these used 6.1 vCPU-hours."]}}